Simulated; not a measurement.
{"material": "VH₂ on Ge(001)", "family": "metallic compounds on silicon and germanium", "design": {"semiconductor": "Ge", "face": "(001)", "contact": "VH2"}, "name": "VH₂ on Ge(001)", "semiconductor": "Ge", "semiconductor_face": "(001)", "contact": "VH2", "contact_structure": "relaxed from COD 1538936", "contact_space_group": "Fm-3m", "spin": "none, so any magnetic order is left out", "terminating_element": null, "segregated_element": null, "method": "Periodic cells of alternating semiconductor and contact, each with two interfaces and its own orientation of the contact, which takes the strain. The learned potential PET-MAD chose each cell's endings and arrangement. Our DFT code then relaxed all but the semiconductor's middle in r²SCAN (PAW, 480 eV). A barrier joins r²SCAN's Fermi level to the bulk's HSE06 band edges through the electrostatic potential in that middle, with spin–orbit coupling in the valence edge. It and the interface energy are means of the cell's two interfaces. The interface energy is against the bulk semiconductor and the strained contact, whose strain energy is the learned potential's, at the chemical potentials given, which are in the middle of any range that is left free, and against the pure element for any added atoms. That with no reservoir has each cell at the potentials that favour it least, of those that the two crystals allow. A relaxation has settled once its forces are under 0.12 eV/Å and the next step promises under 0.03 eV, or once they are under 0.35 eV/Å and two steps have gained under 0.03 eV.", "check_against_measurements": {"summary": "This method failed its comparison with measurements on such contacts. Against published barriers of 12 compound contacts on Si and Ge, half of them sputtered nitrides and most with one reading, it was 0.30 eV off (root mean square). The difference between two contacts was 0.36 eV off, which is worse than the 0.26 eV of predicting none, and had the right sign in only 7 of 18 pairs that differ by 0.2 eV or more. Three of the nitrides, including the worst miss, had an amorphous layer at the interface, which the calculation lacks, but it fails without them too. SiGe and interface energies are unchecked. So these values are this method's, and aren't known to be a real contact's.", "properties": {}}, "known_limit": "In the comparison with measurements, six of the seven contacts on Ge whose electron barriers were calculated under 0.35 eV measure 0.49 to 0.60 eV. So a low calculated electron barrier on Ge, or a high one for holes, is probably not a real contact's.", "notes": ["every interface is clean and at 0 K; the search lets the outer 3 to 4 Å of each crystal mix, which for a reactive metal can take up most or all of the contact, as that may be only 11 Å thick", "the search is short and can miss the lowest arrangement, and the barriers have no image lowering or band bending", "the k-mesh is shifted to leave out the zone's centre, so states at a band's very edge aren't sampled; a negative barrier means that the Fermi level lies in the band, and its size is rough", "VASP supplied the band edges' small steps from the k-mesh to the true extrema, and the spin–orbit shift"], "caution": "Some of these results are doubtful; see the notes after them.", "electron_barrier_eV": 0.52, "hole_barrier_eV": 0.13, "hse06_band_gap_eV": 0.65, "interface_energy_J_per_m2": 1.26, "interface_energy_with_no_reservoir_J_per_m2": 1.54, "values_are": "means over the cells", "cells_without_a_result": 0, "barrier_standard_error_eV": 0.07, "barrier_standard_error_is": "from the 0.14 eV by which such a contact's cells usually scatter", "chemical_potentials_against_the_elements_eV": {"Ge": 0.0, "V": -0.35, "H": -0.18}, "cells": [{"contact_face": "(100)", "contact_strains_percent": [1.0, 1.0], "area_angstrom2": 80.5, "formula": "H108Ge80V63", "electron_barrier_eV": 0.64, "hole_barrier_eV": 0.01, "interface_energy_J_per_m2": 1.33, "rough_electron_barriers_at_the_semiconductors_upper_and_lower_faces_from_the_field_in_its_middle_eV": [0.56, 0.72], "depth_of_the_deepest_atom_whose_bonding_differs_from_the_bulks_angstrom": 4.3, "k_mesh": [4, 4, 1], "largest_force_eV_per_angstrom": 0.096, "relaxation_settled": true, "thickest_mixed_layer_angstrom": 0.0, "contact_atoms": 171, "contact_atoms_over_3.6_angstrom_from_the_semiconductors": 110, "structure_from_the_learned_potential": {"lattice_angstrom": [[4.013, 8.027, 0.0], [-8.027, 4.013, 0.0], [-0.598, -1.28, 35.899]], "species": ["H", "H", "H", "H", "H", "H", "H", "H", "H", "H", "H", "H", "H", "H", "H", "H", "H", "H", "V", "V", "V", "V", "V", "V", "V", "V", "V", "H", "H", "H", "H", "H", "H", "H", "H", "H", "H", "H", "H", "H", "H", "H", "H", "H", "H", "V", "V", "V", "V", "V", "V", "V", "V", "V", "Ge", "Ge", "Ge", "Ge", "Ge", "Ge", "Ge", "Ge", "Ge", "Ge", "Ge", "Ge", "Ge", "Ge", "Ge", "Ge", "Ge", "Ge", "Ge", "Ge", "Ge", "Ge", "Ge", "Ge", "Ge", "Ge", "Ge", "Ge", "Ge", "Ge", "Ge", "Ge", "Ge", "Ge", "Ge", "Ge", "Ge", "Ge", "Ge", "Ge", "Ge", "Ge", "Ge", "Ge", "Ge", "Ge", "Ge", "Ge", "Ge", "Ge", "Ge", "Ge", "Ge", "Ge", "Ge", "Ge", "Ge", "Ge", "Ge", "Ge", "Ge", "Ge", "Ge", "Ge", "Ge", "Ge", "Ge", "Ge", "Ge", "Ge", "Ge", "Ge", "Ge", "Ge", "Ge", "Ge", "Ge", "Ge", "Ge", "Ge", "V", "V", "V", "V", "V", "V", "V", "V", "V", "H", "H", "H", "H", "H", "H", "H", "H", "H", "H", "H", "H", "H", "H", "H", "H", "H", "H", "V", "V", "V", "V", "V", "V", "V", "V", "V", "H", "H", "H", "H", "H", "H", "H", "H", "H", "H", "H", "H", "H", "H", "H", "H", "H", "H", "V", "V", "V", "V", "V", "V", "V", "V", "V", "H", "H", "H", "H", "H", "H", "H", "H", "H", "H", "H", "H", "H", "H", "H", "H", "H", "H", "V", "V", "V", "V", "V", "V", "V", "V", "V", "H", "H", "H", "H", "H", "H", "H", "H", "H", "H", "H", "H", "H", "H", "H", "H", "H", "H", "V", "V", "V", "V", "V", "V", "V", "V", "V"], "cartesian_positions_angstrom": [[-1.275, 0.8, -14.197], [-3.946, 2.133, -14.193], [-6.634, 3.472, -14.191], [-4.619, 4.138, -14.196], [0.723, 1.458, -14.199], [3.401, 6.831, -14.194], [-1.938, 2.816, -14.188], [-5.278, 6.139, -14.195], [0.721, 8.156, -14.181], [0.053, 3.482, -14.192], [-2.596, 4.806, -14.189], [-1.958, 9.49, -14.183], [2.067, 4.164, -14.189], [-3.279, 6.822, -14.181], [-0.608, 5.5, -14.172], [-3.956, 8.834, -14.176], [-1.285, 7.49, -14.17], [1.376, 6.169, -14.173], [-2.603, 1.47, -13.172], [-5.29, 2.802, -13.167], [1.395, 2.805, -13.184], [0.049, 0.13, -13.158], [-3.926, 5.465, -13.158], [-1.266, 4.158, -13.143], [2.728, 5.521, -13.15], [0.041, 6.84, -13.117], [-2.618, 8.158, -13.122], [-3.929, 2.139, -12.135], [-6.646, 3.442, -12.138], [-1.891, 2.781, -12.123], [-5.299, 6.093, -12.167], [-4.579, 4.108, -12.126], [0.736, 1.454, -12.133], [-1.276, 0.818, -12.106], [0.725, 8.192, -12.091], [2.025, 4.168, -12.146], [-1.978, 9.516, -12.09], [0.074, 3.482, -12.115], [-2.584, 4.826, -12.08], [1.385, 6.201, -12.078], [-3.221, 6.761, -12.095], [-3.951, 8.897, -12.104], [3.392, 6.849, -12.07], [-0.646, 5.509, -12.063], [-1.303, 7.472, -12.038], [-4.624, 7.47, -11.24], [-5.947, 4.753, -11.132], [-3.219, 3.445, -11.111], [-0.624, 8.874, -11.087], [-0.56, 2.141, -11.074], [0.71, 4.833, -11.09], [2.05, 7.551, -11.03], [-3.289, 10.209, -10.999], [-1.955, 6.113, -10.934], [-6.493, 6.728, -9.641], [2.654, 5.512, -9.594], [-2.783, 8.151, -9.58], [-5.16, 2.819, -9.548], [0.014, 7.051, -9.434], [0.047, 0.183, -9.459], [-1.178, 4.068, -9.428], [-4.018, 5.304, -9.451], [-2.522, 1.538, -9.213], [-5.846, 8.062, -7.693], [-4.797, 4.028, -7.226], [-0.189, 4.09, -7.033], [-0.575, 7.933, -7.072], [-7.373, 4.099, -7.056], [-3.28, 7.981, -7.048], [-0.032, 10.051, -5.793], [-3.983, 5.958, -5.715], [-3.93, 10.058, -5.756], [-0.017, 2.028, -5.688], [-0.045, 6.063, -5.618], [2.007, 6.02, -4.257], [-2.007, 2.007, -4.257], [-2.007, 6.02, -4.257], [-2.007, 10.033, -4.257], [-6.02, 6.02, -4.257], [2.007, 8.027, -2.838], [-2.007, 4.013, -2.838], [-2.007, 8.027, -2.838], [-6.02, 4.013, -2.838], [-6.02, 8.027, -2.838], [-4.013, 8.027, -1.419], [0.0, 0.0, -1.419], [0.0, 4.013, -1.419], [0.0, 8.027, -1.419], [-4.013, 4.013, -1.419], [-4.013, 10.033, 0.0], [0.0, 2.007, 0.0], [0.0, 6.02, 0.0], [0.0, 10.033, 0.0], [-4.013, 6.02, 0.0], [-2.007, 6.02, 1.419], [-2.007, 10.033, 1.419], [-6.02, 6.02, 1.419], [2.007, 6.02, 1.419], [-2.007, 2.007, 1.419], [-2.007, 8.027, 2.838], [-6.02, 4.013, 2.838], [-6.02, 8.027, 2.838], [2.007, 8.027, 2.838], [-2.007, 4.013, 2.838], [0.0, 4.013, 4.257], [0.0, 8.027, 4.257], [-4.013, 4.013, 4.257], [-4.013, 8.027, 4.257], [0.0, 0.0, 4.257], [-0.057, 6.015, 5.713], [-0.033, 9.995, 5.728], [-3.94, 6.012, 5.634], [-4.013, 10.078, 5.673], [0.049, 2.003, 5.702], [1.984, 6.028, 7.06], [-5.888, 6.077, 7.062], [-1.988, 1.877, 7.1], [-2.057, 6.044, 7.208], [-2.072, 10.128, 7.214], [-5.463, 8.103, 8.404], [-2.396, 3.854, 8.451], [-2.82, 8.086, 8.56], [2.099, 7.888, 8.623], [-5.954, 4.237, 8.658], [-0.026, 3.844, 9.387], [-1.986, 9.411, 10.734], [3.417, 7.009, 10.689], [-7.199, 5.318, 10.699], [0.812, 8.179, 10.729], [-4.658, 4.153, 10.791], [-0.505, 5.765, 10.807], [-3.127, 6.938, 10.852], [-2.018, 2.963, 10.89], [-5.74, 8.263, 10.912], [0.145, 3.53, 12.181], [-3.965, 2.145, 12.268], [-5.21, 6.169, 12.29], [-1.22, 0.889, 12.364], [-2.586, 4.919, 12.394], [1.512, 6.226, 12.387], [-6.615, 3.437, 12.415], [-3.856, 8.922, 12.434], [-1.178, 7.567, 12.448], [1.456, 2.856, 13.31], [-1.178, 4.206, 13.317], [-0.521, 2.247, 13.33], [0.786, 4.836, 13.335], [-3.267, 3.508, 13.342], [-2.598, 1.536, 13.358], [-5.913, 4.841, 13.358], [-4.554, 7.522, 13.381], [0.1, 0.187, 13.398], [-5.231, 2.828, 13.4], [2.142, 7.578, 13.409], [-3.928, 5.547, 13.406], [0.171, 6.872, 13.426], [-1.876, 6.218, 13.435], [-0.536, 8.912, 13.44], [-5.218, 9.568, 13.436], [-2.545, 8.214, 13.455], [-3.236, 10.207, 13.498], [-1.89, 2.88, 14.382], [0.793, 1.543, 14.399], [2.12, 4.182, 14.415], [-4.572, 4.187, 14.422], [-0.529, 5.518, 14.431], [0.801, 8.231, 14.449], [-3.232, 6.876, 14.459], [3.454, 6.896, 14.48], [-1.872, 9.549, 14.488], [-0.552, 2.205, 15.44], [-3.222, 3.529, 15.453], [-5.907, 4.872, 15.458], [-2.546, 1.55, 15.461], [-1.217, 4.19, 15.455], [1.457, 2.855, 15.459], [0.802, 4.861, 15.466], [0.125, 6.872, 15.473], [0.132, 0.213, 15.473], [-1.872, 6.202, 15.472], [2.791, 5.523, 15.475], [-3.901, 5.523, 15.472], [-4.573, 7.548, 15.475], [-5.224, 2.869, 15.488], [2.119, 7.558, 15.49], [-0.531, 8.879, 15.495], [-3.228, 10.224, 15.498], [-2.555, 8.205, 15.497], [-6.568, 3.544, 16.515], [-3.882, 2.204, 16.512], [-1.212, 0.875, 16.506], [-3.897, 8.883, 16.517], [-1.211, 7.54, 16.516], [1.459, 6.206, 16.51], [-5.233, 6.206, 16.506], [-2.552, 4.868, 16.501], [0.12, 3.531, 16.497], [2.796, 5.54, 17.554], [-2.551, 8.214, 17.555], [0.128, 6.876, 17.554], [1.459, 2.866, 17.546], [-3.889, 5.539, 17.547], [-1.211, 4.203, 17.544], [0.12, 0.196, 17.552], [-5.226, 2.866, 17.553], [-2.548, 1.53, 17.551], [-5.894, 4.871, 17.553], [-3.217, 3.536, 17.55], [-0.541, 2.2, 17.549], [-3.219, 10.221, 17.555], [-0.541, 8.884, 17.554], [2.133, 7.55, 17.549], [-4.562, 7.538, 17.553], [-1.885, 6.2, 17.552], [0.791, 4.863, 17.549], [-1.88, 9.555, 18.592], [0.796, 8.219, 18.591], [3.468, 6.882, 18.592], [-3.22, 6.878, 18.592], [-0.545, 5.541, 18.591], [2.129, 4.203, 18.593], [-4.554, 4.207, 18.594], [-1.878, 2.872, 18.593], [0.796, 1.533, 18.595], [-4.556, 7.547, 19.634], [-1.881, 6.21, 19.635], [0.794, 4.874, 19.633], [-5.89, 4.874, 19.634], [-3.214, 3.538, 19.634], [-0.539, 2.204, 19.633], [-3.22, 10.22, 19.632], [-0.542, 8.882, 19.633], [2.133, 7.548, 19.632], [-5.218, 2.862, 19.632], [-2.543, 1.528, 19.63], [0.131, 0.188, 19.631], [-2.549, 8.213, 19.634], [0.124, 6.878, 19.634], [2.801, 5.54, 19.634], [-3.884, 5.539, 19.638], [-1.21, 4.204, 19.638], [1.465, 2.866, 19.638], [-1.212, 7.548, 20.676], [1.458, 6.214, 20.671], [-3.887, 8.884, 20.676], [-2.544, 4.879, 20.682], [0.128, 3.546, 20.682], [-5.22, 6.216, 20.682], [-3.879, 2.196, 20.67], [-1.207, 0.864, 20.669], [-6.556, 3.532, 20.672]]}, "structure_relaxed_in_r2scan": {"lattice_angstrom": [[4.013, 8.027, 0.0], [-8.027, 4.013, 0.0], [-0.629, -1.271, 35.836]], "species": ["H", "H", "H", "H", "H", "H", "H", "H", "H", "H", "H", "H", "H", "H", "H", "H", "H", "H", "V", "V", "V", "V", "V", "V", "V", "V", "V", "H", "H", "H", "H", "H", "H", "H", "H", "H", "H", "H", "H", "H", "H", "H", "H", "H", "H", "V", "V", "V", "V", "V", "V", "V", "V", "V", "Ge", "Ge", "Ge", "Ge", "Ge", "Ge", "Ge", "Ge", "Ge", "Ge", "Ge", "Ge", "Ge", "Ge", "Ge", "Ge", "Ge", "Ge", "Ge", "Ge", "Ge", "Ge", "Ge", "Ge", "Ge", "Ge", "Ge", "Ge", "Ge", "Ge", "Ge", "Ge", "Ge", "Ge", "Ge", "Ge", "Ge", "Ge", "Ge", "Ge", "Ge", "Ge", "Ge", "Ge", "Ge", "Ge", "Ge", "Ge", "Ge", "Ge", "Ge", "Ge", "Ge", "Ge", "Ge", "Ge", "Ge", "Ge", "Ge", "Ge", "Ge", "Ge", "Ge", "Ge", "Ge", "Ge", "Ge", "Ge", "Ge", "Ge", "Ge", "Ge", "Ge", "Ge", "Ge", "Ge", "Ge", "Ge", "Ge", "Ge", "V", "V", "V", "V", "V", "V", "V", "V", "V", "H", "H", "H", "H", "H", "H", "H", "H", "H", "H", "H", "H", "H", "H", "H", "H", "H", "H", "V", "V", "V", "V", "V", "V", "V", "V", "V", "H", "H", "H", "H", "H", "H", "H", "H", "H", "H", "H", "H", "H", "H", "H", "H", "H", "H", "V", "V", "V", "V", "V", "V", "V", "V", "V", "H", "H", "H", "H", "H", "H", "H", "H", "H", "H", "H", "H", "H", "H", "H", "H", "H", "H", "V", "V", "V", "V", "V", "V", "V", "V", "V", "H", "H", "H", "H", "H", "H", "H", "H", "H", "H", "H", "H", "H", "H", "H", "H", "H", "H", "V", "V", "V", "V", "V", "V", "V", "V", "V"], "cartesian_positions_angstrom": [[-1.267, 0.823, -14.153], [-3.93, 2.148, -14.154], [-6.622, 3.486, -14.162], [-4.615, 4.15, -14.164], [0.731, 1.47, -14.174], [3.416, 6.847, -14.154], [-1.924, 2.825, -14.146], [-5.272, 6.149, -14.178], [0.728, 8.167, -14.131], [0.055, 3.501, -14.166], [-2.578, 4.827, -14.15], [-1.962, 9.509, -14.148], [2.072, 4.193, -14.17], [-3.26, 6.831, -14.152], [-0.605, 5.522, -14.131], [-3.949, 8.867, -14.149], [-1.282, 7.494, -14.13], [1.369, 6.189, -14.133], [-2.597, 1.478, -13.116], [-5.278, 2.807, -13.137], [1.401, 2.825, -13.173], [0.064, 0.141, -13.129], [-3.924, 5.477, -13.13], [-1.247, 4.171, -13.105], [2.728, 5.546, -13.121], [0.04, 6.855, -13.069], [-2.618, 8.176, -13.108], [-3.929, 2.138, -12.093], [-6.642, 3.442, -12.121], [-1.854, 2.786, -12.105], [-5.294, 6.111, -12.172], [-4.562, 4.119, -12.123], [0.731, 1.481, -12.128], [-1.257, 0.824, -12.07], [0.72, 8.202, -12.043], [1.996, 4.214, -12.161], [-1.995, 9.542, -12.08], [0.084, 3.491, -12.089], [-2.57, 4.851, -12.058], [1.391, 6.244, -12.05], [-3.196, 6.767, -12.086], [-3.916, 8.969, -12.109], [3.411, 6.872, -12.032], [-0.667, 5.539, -12.023], [-1.328, 7.456, -12.009], [-4.613, 7.536, -11.363], [-5.954, 4.766, -11.2], [-3.18, 3.459, -11.158], [-0.675, 8.871, -11.11], [-0.549, 2.143, -11.068], [0.704, 4.871, -11.117], [2.066, 7.582, -11.017], [-3.255, 10.239, -10.98], [-1.983, 6.106, -10.899], [-6.461, 6.755, -9.708], [2.66, 5.534, -9.624], [-2.804, 8.146, -9.56], [-5.086, 2.839, -9.532], [0.015, 7.111, -9.391], [0.1, 0.196, -9.429], [-1.191, 4.063, -9.402], [-4.063, 5.32, -9.464], [-2.535, 1.525, -9.198], [-5.846, 8.05, -7.729], [-4.815, 3.99, -7.168], [-0.184, 4.065, -7.052], [-0.533, 7.935, -7.028], [-7.376, 4.073, -7.017], [-3.175, 7.989, -7.066], [-0.038, 10.042, -5.76], [-3.988, 5.961, -5.747], [-3.931, 10.02, -5.759], [-0.014, 2.018, -5.686], [-0.04, 6.03, -5.617], [2.007, 6.02, -4.257], [-2.007, 2.007, -4.257], [-2.007, 6.02, -4.257], [-2.007, 10.033, -4.257], [-6.02, 6.02, -4.257], [2.007, 8.027, -2.838], [-2.007, 4.013, -2.838], [-2.007, 8.027, -2.838], [-6.02, 4.013, -2.838], [-6.02, 8.027, -2.838], [-4.013, 8.027, -1.419], [0.0, 0.0, -1.419], [0.0, 4.013, -1.419], [0.0, 8.027, -1.419], [-4.013, 4.013, -1.419], [-4.013, 10.033, 0.0], [0.0, 2.007, 0.0], [0.0, 6.02, 0.0], [0.0, 10.033, 0.0], [-4.013, 6.02, 0.0], [-2.007, 6.02, 1.419], [-2.007, 10.033, 1.419], [-6.02, 6.02, 1.419], [2.007, 6.02, 1.419], [-2.007, 2.007, 1.419], [-2.007, 8.027, 2.838], [-6.02, 4.013, 2.838], [-6.02, 8.027, 2.838], [2.007, 8.027, 2.838], [-2.007, 4.013, 2.838], [0.0, 4.013, 4.257], [0.0, 8.027, 4.257], [-4.013, 4.013, 4.257], [-4.013, 8.027, 4.257], [0.0, 0.0, 4.257], [-0.019, 6.007, 5.716], [0.019, 9.957, 5.675], [-3.959, 6.016, 5.616], [-3.976, 10.084, 5.678], [0.086, 1.984, 5.733], [2.027, 5.991, 7.083], [-5.854, 5.962, 7.151], [-1.96, 1.832, 7.092], [-2.047, 5.979, 7.156], [-1.974, 9.974, 7.166], [-5.326, 8.052, 8.382], [-2.572, 3.823, 8.336], [-2.752, 7.97, 8.529], [2.072, 7.874, 8.664], [-5.123, 3.953, 8.426], [0.017, 3.762, 9.355], [-1.956, 9.492, 10.738], [3.394, 7.14, 10.759], [-7.342, 5.574, 10.719], [0.752, 8.18, 10.788], [-4.899, 4.216, 10.864], [-0.597, 5.805, 10.772], [-3.088, 6.993, 10.895], [-2.124, 3.078, 10.835], [-5.802, 8.318, 10.856], [0.071, 3.662, 12.193], [-4.014, 2.203, 12.312], [-5.229, 6.281, 12.355], [-1.321, 1.016, 12.421], [-2.699, 4.954, 12.422], [1.49, 6.249, 12.417], [-6.712, 3.532, 12.501], [-3.886, 9.014, 12.416], [-1.18, 7.605, 12.568], [1.405, 2.953, 13.296], [-1.264, 4.274, 13.325], [-0.572, 2.362, 13.322], [0.759, 4.887, 13.353], [-3.336, 3.551, 13.352], [-2.675, 1.611, 13.383], [-5.954, 4.934, 13.362], [-4.565, 7.627, 13.379], [-0.001, 0.294, 13.404], [-5.29, 2.887, 13.401], [2.1, 7.634, 13.405], [-3.987, 5.606, 13.422], [0.175, 6.892, 13.45], [-1.925, 6.235, 13.43], [-0.563, 8.979, 13.457], [-5.237, 9.616, 13.421], [-2.594, 8.279, 13.444], [-3.275, 10.249, 13.498], [-1.95, 2.935, 14.383], [0.748, 1.613, 14.376], [2.11, 4.248, 14.411], [-4.622, 4.246, 14.425], [-0.568, 5.568, 14.427], [0.763, 8.272, 14.458], [-3.258, 6.922, 14.44], [3.419, 6.947, 14.467], [-1.917, 9.596, 14.484], [-0.596, 2.261, 15.419], [-3.274, 3.573, 15.443], [-5.955, 4.933, 15.443], [-2.587, 1.603, 15.454], [-1.25, 4.234, 15.438], [1.432, 2.916, 15.432], [0.774, 4.908, 15.444], [0.098, 6.907, 15.472], [0.102, 0.272, 15.456], [-1.909, 6.241, 15.465], [2.776, 5.571, 15.467], [-3.931, 5.574, 15.459], [-4.594, 7.598, 15.46], [-5.252, 2.913, 15.476], [2.087, 7.596, 15.483], [-0.567, 8.93, 15.493], [-3.269, 10.264, 15.494], [-2.59, 8.249, 15.487], [-6.596, 3.587, 16.502], [-3.915, 2.247, 16.512], [-1.244, 0.916, 16.491], [-3.925, 8.918, 16.522], [-1.244, 7.582, 16.511], [1.434, 6.238, 16.505], [-5.265, 6.254, 16.49], [-2.585, 4.902, 16.493], [0.096, 3.572, 16.48], [2.767, 5.574, 17.546], [-2.578, 8.248, 17.551], [0.098, 6.909, 17.545], [1.43, 2.905, 17.527], [-3.919, 5.58, 17.532], [-1.238, 4.237, 17.527], [0.088, 0.231, 17.531], [-5.259, 2.902, 17.542], [-2.579, 1.564, 17.54], [-5.916, 4.914, 17.531], [-3.24, 3.574, 17.538], [-0.566, 2.241, 17.525], [-3.241, 10.262, 17.544], [-0.566, 8.922, 17.548], [2.106, 7.589, 17.535], [-4.585, 7.57, 17.542], [-1.91, 6.233, 17.54], [0.766, 4.897, 17.535], [-1.905, 9.587, 18.583], [0.769, 8.247, 18.58], [3.442, 6.913, 18.571], [-3.242, 6.908, 18.58], [-0.569, 5.568, 18.577], [2.105, 4.232, 18.571], [-4.579, 4.238, 18.567], [-1.902, 2.901, 18.568], [0.77, 1.563, 18.559], [-4.581, 7.577, 19.609], [-1.901, 6.24, 19.614], [0.771, 4.904, 19.611], [-5.915, 4.906, 19.603], [-3.239, 3.565, 19.606], [-0.564, 2.231, 19.6], [-3.248, 10.249, 19.602], [-0.568, 8.909, 19.617], [2.107, 7.572, 19.609], [-5.235, 2.894, 19.606], [-2.568, 1.56, 19.604], [0.105, 0.221, 19.596], [-2.568, 8.242, 19.614], [0.1, 6.905, 19.618], [2.773, 5.572, 19.607], [-3.905, 5.567, 19.61], [-1.236, 4.233, 19.605], [1.441, 2.894, 19.608], [-1.236, 7.571, 20.657], [1.437, 6.238, 20.651], [-3.911, 8.915, 20.637], [-2.56, 4.899, 20.641], [0.096, 3.574, 20.642], [-5.236, 6.243, 20.652], [-3.899, 2.22, 20.645], [-1.236, 0.886, 20.632], [-6.585, 3.552, 20.628]]}}, {"contact_face": "(110)", "contact_strains_percent": [1.7, -4.2], "area_angstrom2": 48.3, "formula": "H62Ge50V35", "electron_barrier_eV": 0.54, "hole_barrier_eV": 0.11, "interface_energy_J_per_m2": 1.21, "rough_electron_barriers_at_the_semiconductors_upper_and_lower_faces_from_the_field_in_its_middle_eV": [0.43, 0.65], "k_mesh": [6, 4, 1], "largest_force_eV_per_angstrom": 0.086, "relaxation_settled": true, "thickest_mixed_layer_angstrom": 0.4, "contact_atoms": 97, "contact_atoms_over_3.6_angstrom_from_the_semiconductors": 62, "structure_from_the_learned_potential": {"lattice_angstrom": [[4.013, 4.013, 0.0], [-8.027, 4.013, 0.0], [2.205, 1.413, 36.787]], "species": ["H", "V", "H", "V", "H", "H", "H", "H", "H", "H", "V", "V", "H", "H", "V", "H", "V", "V", "H", "V", "H", "H", "H", "H", "V", "V", "H", "H", "Ge", "Ge", "Ge", "Ge", "Ge", "Ge", "Ge", "Ge", "Ge", "Ge", "Ge", "Ge", "Ge", "Ge", "Ge", "Ge", "Ge", "Ge", "Ge", "Ge", "Ge", "Ge", "Ge", "Ge", "Ge", "Ge", "Ge", "Ge", "Ge", "Ge", "Ge", "Ge", "Ge", "Ge", "Ge", "Ge", "Ge", "Ge", "Ge", "Ge", "Ge", "Ge", "Ge", "Ge", "Ge", "Ge", "Ge", "Ge", "V", "Ge", "Ge", "H", "V", "H", "V", "V", "H", "V", "H", "H", "H", "H", "V", "H", "H", "V", "H", "H", "H", "V", "V", "H", "H", "V", "V", "V", "H", "H", "H", "V", "H", "H", "H", "V", "V", "V", "V", "H", "H", "H", "H", "H", "H", "H", "H", "V", "V", "V", "V", "H", "H", "H", "H", "H", "H", "H", "H", "V", "V", "V", "V", "H", "H", "H", "H", "H", "H", "H", "H"], "cartesian_positions_angstrom": [[-4.064, 2.094, -15.444], [-2.291, 2.346, -15.456], [1.484, 4.57, -15.448], [-0.301, 4.331, -15.454], [2.947, 3.07, -15.418], [0.942, 1.058, -15.412], [-0.518, 2.552, -15.438], [-2.071, 4.111, -15.41], [-5.548, 3.54, -15.388], [-3.555, 5.561, -15.363], [-5.32, 5.32, -15.343], [-3.3, 7.324, -15.315], [0.442, 3.542, -14.03], [-1.538, 1.586, -14.007], [2.178, 3.843, -13.995], [-1.043, 5.084, -14.002], [0.19, 1.799, -13.964], [-4.728, 2.802, -13.945], [-2.976, 3.046, -13.913], [-2.814, 4.826, -13.881], [-4.595, 4.579, -13.828], [1.968, 2.051, -13.826], [-2.517, 6.615, -13.795], [3.968, 4.029, -13.799], [-0.063, 4.516, -12.694], [-2.112, 2.297, -12.514], [-1.868, 4.114, -12.488], [1.688, 4.502, -12.369], [-3.945, 5.343, -11.481], [0.166, 2.302, -11.479], [-4.284, 2.825, -11.318], [-5.937, 5.965, -10.051], [-1.994, 2.07, -10.008], [-2.092, 5.982, -9.898], [2.038, 4.004, -8.628], [-6.095, 4.016, -8.517], [-1.945, 3.997, -8.48], [-4.024, 4.012, -7.133], [0.068, 4.006, -7.11], [3.973, 4.035, -7.094], [-4.02, 6.018, -5.692], [0.004, 2.017, -5.672], [0.007, 6.025, -5.692], [-2.007, 2.007, -4.257], [-2.007, 6.02, -4.257], [-6.02, 6.02, -4.257], [-2.007, 4.013, -2.838], [-6.02, 4.013, -2.838], [2.007, 4.013, -2.838], [0.0, 0.0, -1.419], [0.0, 4.013, -1.419], [-4.013, 4.013, -1.419], [0.0, 2.007, 0.0], [0.0, 6.02, 0.0], [-4.013, 6.02, 0.0], [-2.007, 6.02, 1.419], [2.007, 2.007, 1.419], [-2.007, 2.007, 1.419], [-6.02, 4.013, 2.838], [2.007, 4.013, 2.838], [-2.007, 4.013, 2.838], [0.0, 4.013, 4.257], [-4.013, 4.013, 4.257], [-8.027, 4.013, 4.257], [0.057, 6.0, 5.698], [-4.031, 6.026, 5.678], [-0.076, 2.022, 5.682], [-1.974, 5.965, 7.042], [1.929, 2.048, 7.041], [-1.997, 2.03, 7.258], [-5.897, 4.015, 8.339], [2.042, 3.95, 8.641], [-2.063, 4.103, 8.68], [-3.664, 7.382, 9.86], [-4.171, 4.601, 10.031], [-0.05, 4.404, 10.102], [2.178, 3.358, 11.156], [-0.647, 6.375, 11.411], [0.39, 1.341, 11.459], [-1.937, 3.492, 12.278], [-3.028, 6.928, 12.415], [-4.894, 6.554, 12.417], [-5.201, 4.713, 12.422], [-2.075, 1.717, 12.457], [-3.374, 5.077, 12.459], [-0.183, 3.616, 12.472], [1.55, 4.016, 12.607], [-2.371, 6.063, 13.898], [-4.398, 4.016, 13.898], [-2.853, 2.456, 13.907], [-2.609, 4.275, 13.898], [-0.814, 4.484, 13.914], [-3.851, 7.461, 13.932], [-0.596, 6.252, 13.916], [-5.871, 5.45, 13.943], [-1.388, 0.992, 13.943], [0.605, 2.964, 13.973], [2.394, 3.21, 13.968], [0.382, 1.197, 13.988], [-3.337, 4.97, 15.403], [-1.884, 3.506, 15.403], [-5.111, 4.732, 15.418], [-3.105, 6.741, 15.419], [-2.122, 1.736, 15.416], [0.119, 5.512, 15.422], [-5.345, 2.961, 15.424], [1.663, 3.967, 15.434], [-0.111, 3.739, 15.432], [-4.876, 6.499, 15.434], [-6.882, 4.493, 15.459], [-0.351, 1.96, 15.461], [0.4, 1.222, 16.927], [-2.614, 4.24, 16.893], [2.409, 3.229, 16.917], [-0.606, 6.247, 16.917], [-2.381, 6.015, 16.918], [-1.378, 0.992, 16.908], [-4.389, 4.007, 16.918], [0.632, 2.995, 16.914], [-3.84, 7.468, 16.921], [-2.848, 2.465, 16.906], [-5.846, 5.458, 16.92], [-0.842, 4.475, 16.913], [-0.103, 3.74, 18.395], [-3.11, 6.741, 18.42], [-2.111, 1.731, 18.391], [-5.116, 4.735, 18.423], [-6.886, 4.495, 18.407], [-1.883, 3.508, 18.392], [-4.88, 6.502, 18.403], [0.123, 5.518, 18.411], [-0.338, 1.962, 18.4], [-3.344, 4.966, 18.399], [1.673, 3.966, 18.399], [-5.35, 2.96, 18.417], [-0.615, 6.255, 19.916], [0.408, 1.218, 19.88], [-2.619, 4.243, 19.887], [2.416, 3.22, 19.878], [0.641, 2.991, 19.866], [-2.39, 6.016, 19.922], [-1.366, 0.982, 19.865], [-4.394, 4.014, 19.93], [-0.848, 4.481, 19.867], [-3.837, 7.464, 19.917], [-2.854, 2.474, 19.87], [-5.84, 5.452, 19.927]]}, "structure_relaxed_in_r2scan": {"lattice_angstrom": [[4.013, 4.013, 0.0], [-8.027, 4.013, 0.0], [2.204, 1.405, 36.805]], "species": ["H", "V", "H", "V", "H", "H", "H", "H", "H", "H", "V", "V", "H", "H", "V", "H", "V", "V", "H", "V", "H", "H", "H", "H", "V", "V", "H", "H", "Ge", "Ge", "Ge", "Ge", "Ge", "Ge", "Ge", "Ge", "Ge", "Ge", "Ge", "Ge", "Ge", "Ge", "Ge", "Ge", "Ge", "Ge", "Ge", "Ge", "Ge", "Ge", "Ge", "Ge", "Ge", "Ge", "Ge", "Ge", "Ge", "Ge", "Ge", "Ge", "Ge", "Ge", "Ge", "Ge", "Ge", "Ge", "Ge", "Ge", "Ge", "Ge", "Ge", "Ge", "Ge", "Ge", "Ge", "Ge", "V", "Ge", "Ge", "H", "V", "H", "V", "V", "H", "V", "H", "H", "H", "H", "V", "H", "H", "V", "H", "H", "H", "V", "V", "H", "H", "V", "V", "V", "H", "H", "H", "V", "H", "H", "H", "V", "V", "V", "V", "H", "H", "H", "H", "H", "H", "H", "H", "V", "V", "V", "V", "H", "H", "H", "H", "H", "H", "H", "H", "V", "V", "V", "V", "H", "H", "H", "H", "H", "H", "H", "H"], "cartesian_positions_angstrom": [[-4.062, 2.101, -15.444], [-2.294, 2.346, -15.456], [1.48, 4.575, -15.466], [-0.296, 4.33, -15.472], [2.944, 3.077, -15.415], [0.946, 1.063, -15.422], [-0.519, 2.554, -15.43], [-2.076, 4.115, -15.396], [-5.544, 3.539, -15.369], [-3.548, 5.564, -15.344], [-5.324, 5.325, -15.353], [-3.31, 7.328, -15.321], [0.417, 3.578, -13.996], [-1.516, 1.593, -14.001], [2.156, 3.856, -14.012], [-1.03, 5.059, -13.978], [0.22, 1.805, -13.984], [-4.723, 2.772, -13.938], [-2.971, 3.047, -13.886], [-2.798, 4.838, -13.869], [-4.59, 4.578, -13.815], [2.005, 2.037, -13.78], [-2.538, 6.632, -13.732], [3.978, 4.018, -13.776], [-0.061, 4.551, -12.614], [-2.139, 2.242, -12.51], [-1.88, 4.11, -12.422], [1.696, 4.488, -12.281], [-3.947, 5.358, -11.446], [0.168, 2.302, -11.497], [-4.306, 2.836, -11.297], [-5.949, 5.965, -10.022], [-2.039, 2.068, -9.992], [-2.106, 5.976, -9.866], [2.017, 4.006, -8.61], [-6.091, 4.013, -8.499], [-1.95, 3.992, -8.464], [-4.027, 4.01, -7.12], [0.056, 3.999, -7.087], [3.966, 4.036, -7.086], [-4.022, 6.018, -5.689], [0.002, 2.011, -5.661], [0.005, 6.024, -5.684], [-2.007, 2.007, -4.257], [-2.007, 6.02, -4.257], [-6.02, 6.02, -4.257], [-2.007, 4.013, -2.838], [-6.02, 4.013, -2.838], [2.007, 4.013, -2.838], [0.0, 0.0, -1.419], [0.0, 4.013, -1.419], [-4.013, 4.013, -1.419], [0.0, 2.007, 0.0], [0.0, 6.02, 0.0], [-4.013, 6.02, 0.0], [-2.007, 6.02, 1.419], [2.007, 2.007, 1.419], [-2.007, 2.007, 1.419], [-6.02, 4.013, 2.838], [2.007, 4.013, 2.838], [-2.007, 4.013, 2.838], [0.0, 4.013, 4.257], [-4.013, 4.013, 4.257], [-8.027, 4.013, 4.257], [0.055, 6.005, 5.678], [-4.026, 6.03, 5.673], [-0.067, 2.025, 5.671], [-1.964, 5.991, 7.026], [1.934, 2.076, 7.039], [-2.003, 2.054, 7.23], [-5.924, 4.037, 8.329], [2.044, 3.998, 8.604], [-2.058, 4.133, 8.652], [-3.685, 7.314, 9.819], [-4.184, 4.614, 10.006], [-0.034, 4.358, 10.086], [2.185, 3.241, 11.094], [-0.662, 6.314, 11.471], [0.379, 1.275, 11.49], [-1.905, 3.477, 12.225], [-3.044, 6.862, 12.41], [-4.879, 6.509, 12.402], [-5.2, 4.704, 12.416], [-2.057, 1.71, 12.467], [-3.371, 4.998, 12.403], [-0.145, 3.598, 12.453], [1.592, 3.994, 12.534], [-2.37, 6.035, 13.874], [-4.396, 4.016, 13.888], [-2.85, 2.429, 13.9], [-2.593, 4.232, 13.903], [-0.798, 4.477, 13.901], [-3.832, 7.459, 13.914], [-0.603, 6.258, 13.967], [-5.859, 5.443, 13.924], [-1.37, 0.991, 13.933], [0.614, 2.96, 13.964], [2.4, 3.209, 13.952], [0.401, 1.191, 14.025], [-3.325, 4.963, 15.382], [-1.878, 3.504, 15.404], [-5.1, 4.737, 15.411], [-3.107, 6.739, 15.41], [-2.11, 1.722, 15.413], [0.124, 5.517, 15.43], [-5.345, 2.964, 15.436], [1.677, 3.96, 15.421], [-0.097, 3.736, 15.433], [-4.877, 6.505, 15.418], [-6.874, 4.492, 15.469], [-0.336, 1.957, 15.461], [0.404, 1.219, 16.936], [-2.613, 4.246, 16.89], [2.412, 3.226, 16.907], [-0.603, 6.247, 16.928], [-2.386, 6.027, 16.92], [-1.378, 0.995, 16.909], [-4.392, 4.017, 16.92], [0.633, 2.999, 16.916], [-3.83, 7.462, 16.921], [-2.837, 2.464, 16.904], [-5.834, 5.455, 16.921], [-0.834, 4.472, 16.911], [-0.101, 3.739, 18.393], [-3.112, 6.744, 18.436], [-2.108, 1.731, 18.4], [-5.114, 4.737, 18.435], [-6.884, 4.5, 18.418], [-1.884, 3.514, 18.394], [-4.885, 6.51, 18.405], [0.122, 5.522, 18.42], [-0.333, 1.962, 18.408], [-3.338, 4.968, 18.405], [1.676, 3.967, 18.395], [-5.346, 2.96, 18.432], [-0.611, 6.251, 19.933], [0.407, 1.219, 19.885], [-2.612, 4.242, 19.89], [2.405, 3.225, 19.875], [0.629, 3.001, 19.877], [-2.394, 6.021, 19.94], [-1.37, 0.987, 19.869], [-4.398, 4.02, 19.949], [-0.839, 4.473, 19.883], [-3.837, 7.459, 19.929], [-2.845, 2.471, 19.881], [-5.833, 5.446, 19.942]]}}, {"contact_face": "(100)", "contact_strains_percent": [-4.2, -4.2], "area_angstrom2": 80.5, "formula": "H120Ge84V72", "electron_barrier_eV": 0.4, "hole_barrier_eV": 0.25, "interface_energy_J_per_m2": 1.11, "k_mesh": [4, 4, 1], "largest_force_eV_per_angstrom": 0.101, "relaxation_settled": true, "thickest_mixed_layer_angstrom": 0.3, "contact_atoms": 192, "contact_atoms_over_3.6_angstrom_from_the_semiconductors": 130, "structure_from_the_learned_potential": {"lattice_angstrom": [[4.013, 8.027, 0.0], [-8.027, 4.013, 0.0], [3.493, -0.912, 37.915]], "species": ["H", "H", "H", "H", "H", "H", "H", "H", "H", "H", "H", "H", "H", "H", "H", "H", "H", "H", "H", "H", "V", "V", "V", "V", "V", "V", "V", "V", "V", "V", "H", "H", "H", "H", "H", "H", "H", "H", "H", "H", "H", "H", "H", "H", "H", "H", "H", "H", "H", "V", "V", "V", "V", "V", "H", "V", "V", "V", "V", "V", "Ge", "Ge", "Ge", "Ge", "Ge", "V", "Ge", "Ge", "Ge", "Ge", "Ge", "Ge", "Ge", "Ge", "Ge", "Ge", "Ge", "Ge", "Ge", "Ge", "Ge", "Ge", "Ge", "Ge", "Ge", "Ge", "Ge", "Ge", "Ge", "Ge", "Ge", "Ge", "Ge", "Ge", "Ge", "Ge", "Ge", "Ge", "Ge", "Ge", "Ge", "Ge", "Ge", "Ge", "Ge", "Ge", "Ge", "Ge", "Ge", "Ge", "Ge", "Ge", "Ge", "Ge", "Ge", "Ge", "Ge", "Ge", "Ge", "Ge", "Ge", "Ge", "Ge", "Ge", "Ge", "Ge", "Ge", "Ge", "Ge", "Ge", "Ge", "Ge", "Ge", "Ge", "Ge", "Ge", "Ge", "Ge", "Ge", "Ge", "Ge", "Ge", "Ge", "V", "Ge", "Ge", "V", "V", "V", "V", "V", "V", "V", "V", "V", "V", "H", "H", "H", "H", "H", "H", "H", "H", "H", "H", "H", "H", "H", "H", "H", "H", "H", "H", "H", "H", "V", "V", "V", "V", "V", "V", "V", "V", "V", "V", "H", "H", "H", "H", "H", "H", "H", "H", "H", "H", "H", "H", "H", "H", "H", "H", "H", "H", "H", "H", "V", "V", "V", "V", "V", "V", "V", "V", "V", "V", "H", "H", "H", "H", "H", "H", "H", "H", "H", "H", "H", "H", "H", "H", "H", "H", "H", "H", "H", "H", "V", "V", "V", "V", "V", "V", "V", "V", "V", "V", "H", "H", "H", "H", "H", "H", "H", "H", "H", "H", "H", "H", "H", "H", "H", "H", "H", "H", "H", "H", "V", "V", "V", "V", "V", "V", "V", "V", "V", "V"], "cartesian_positions_angstrom": [[-3.593, 4.931, -15.709], [-3.991, 2.097, -15.707], [-0.371, 7.311, -15.697], [-3.18, 7.751, -15.692], [-1.976, 6.115, -15.694], [-2.378, 3.302, -15.687], [-0.782, 4.494, -15.682], [-1.589, 8.927, -15.682], [-4.828, 6.527, -15.676], [-5.238, 3.718, -15.68], [0.432, 2.895, -15.665], [0.861, 5.706, -15.667], [-2.779, 10.546, -15.657], [-4.395, 9.332, -15.653], [1.27, 8.512, -15.661], [-1.181, 1.67, -15.652], [-6.399, 5.313, -15.652], [2.442, 6.915, -15.644], [0.04, 0.088, -15.642], [2.031, 4.113, -15.642], [-3.833, 3.522, -14.65], [-3.4, 6.348, -14.636], [-0.165, 8.722, -14.627], [-0.558, 5.906, -14.62], [-2.987, 9.141, -14.572], [-0.969, 3.087, -14.582], [-6.218, 6.714, -14.543], [2.246, 5.522, -14.529], [-6.582, 3.921, -14.52], [2.666, 8.296, -14.517], [-3.625, 4.943, -13.62], [-4.0, 2.095, -13.606], [-1.986, 6.138, -13.589], [-2.398, 3.338, -13.581], [-0.362, 7.319, -13.562], [-1.562, 8.907, -13.526], [-3.167, 7.711, -13.513], [-0.782, 4.516, -13.522], [-4.781, 6.525, -13.508], [1.209, 8.519, -13.499], [0.813, 5.717, -13.482], [-2.818, 10.542, -13.466], [-4.374, 9.34, -13.438], [2.027, 4.108, -13.444], [-1.141, 1.698, -13.452], [0.408, 2.877, -13.44], [-6.436, 5.308, -13.422], [2.449, 6.902, -13.39], [0.038, 0.082, -13.371], [-2.233, 4.773, -12.487], [-1.359, 10.371, -12.483], [-4.957, 5.076, -12.442], [-1.724, 7.468, -12.439], [-2.606, 1.951, -12.442], [-3.966, 3.527, -12.428], [-4.56, 7.896, -12.384], [0.586, 4.315, -12.378], [0.948, 7.135, -12.375], [-4.146, 10.689, -12.239], [0.204, 1.508, -12.226], [-1.136, 3.283, -10.81], [-2.883, 8.938, -10.776], [-6.413, 3.869, -10.726], [2.514, 8.309, -10.73], [-6.129, 6.734, -10.706], [-3.761, 3.534, -10.692], [-0.165, 8.943, -10.693], [2.147, 5.497, -10.648], [-3.381, 6.137, -10.587], [-0.622, 6.016, -10.518], [1.998, 4.046, -8.59], [-1.966, 3.083, -8.476], [-2.091, 8.883, -8.422], [-6.052, 3.371, -8.35], [2.103, 8.609, -8.329], [-3.963, 3.946, -7.194], [-0.041, 3.988, -7.189], [-0.035, 8.067, -7.189], [-4.035, 8.065, -7.142], [-7.99, 4.023, -6.985], [0.004, 10.019, -5.663], [-3.996, 6.01, -5.757], [-4.053, 10.012, -5.636], [0.052, 2.056, -5.648], [-0.026, 6.023, -5.755], [2.007, 6.02, -4.257], [-2.007, 2.007, -4.257], [-2.007, 6.02, -4.257], [-2.007, 10.033, -4.257], [-6.02, 6.02, -4.257], [2.007, 8.027, -2.838], [-2.007, 4.013, -2.838], [-2.007, 8.027, -2.838], [-6.02, 4.013, -2.838], [-6.02, 8.027, -2.838], [-4.013, 8.027, -1.419], [0.0, 0.0, -1.419], [0.0, 4.013, -1.419], [0.0, 8.027, -1.419], [-4.013, 4.013, -1.419], [-4.013, 10.033, 0.0], [0.0, 2.007, 0.0], [0.0, 6.02, 0.0], [0.0, 10.033, 0.0], [-4.013, 6.02, 0.0], [-2.007, 6.02, 1.419], [-2.007, 10.033, 1.419], [-6.02, 6.02, 1.419], [2.007, 6.02, 1.419], [-2.007, 2.007, 1.419], [-2.007, 8.027, 2.838], [-6.02, 4.013, 2.838], [-6.02, 8.027, 2.838], [2.007, 8.027, 2.838], [-2.007, 4.013, 2.838], [0.0, 4.013, 4.257], [0.0, 8.027, 4.257], [-4.013, 4.013, 4.257], [-4.013, 8.027, 4.257], [0.0, 0.0, 4.257], [0.007, 6.01, 5.752], [-0.014, 9.987, 5.64], [-4.017, 6.021, 5.646], [-4.03, 10.087, 5.662], [-0.0, 2.003, 5.754], [-2.01, 10.08, 7.047], [-2.072, 6.021, 7.153], [-2.087, 1.954, 7.132], [2.065, 5.984, 7.202], [-5.947, 6.036, 7.191], [-2.603, 8.121, 8.374], [-5.33, 3.986, 8.417], [-2.743, 3.938, 8.505], [-5.133, 8.036, 8.535], [-0.051, 3.963, 8.721], [1.972, 8.005, 8.639], [0.508, 8.16, 10.701], [-2.909, 5.81, 10.758], [3.312, 7.862, 10.748], [0.071, 5.369, 10.784], [-0.13, 2.562, 10.792], [-2.29, 8.496, 10.79], [-5.862, 3.604, 10.796], [-5.482, 6.253, 10.877], [-3.025, 3.07, 10.881], [-5.212, 8.863, 10.905], [-3.492, 10.209, 12.312], [-0.704, 9.833, 12.351], [-1.114, 6.913, 12.439], [1.716, 6.582, 12.442], [-1.882, 1.422, 12.449], [-7.094, 5.051, 12.502], [-1.482, 4.222, 12.526], [-3.948, 7.367, 12.532], [-4.322, 4.636, 12.556], [1.295, 3.755, 12.594], [-0.897, 8.4, 13.479], [-2.108, 10.015, 13.485], [-3.307, 11.587, 13.512], [1.908, 8.014, 13.523], [3.15, 6.397, 13.515], [0.682, 9.621, 13.517], [-3.706, 8.854, 13.535], [0.305, 6.788, 13.551], [-4.531, 3.154, 13.556], [-2.487, 7.171, 13.584], [-0.509, 1.211, 13.583], [1.521, 5.219, 13.611], [-1.704, 2.794, 13.606], [-2.896, 4.413, 13.629], [-1.304, 5.601, 13.639], [-5.73, 4.818, 13.649], [-0.122, 3.987, 13.659], [-5.317, 7.593, 13.673], [-4.12, 6.006, 13.69], [1.101, 2.369, 13.695], [-2.284, 8.624, 14.607], [0.494, 8.215, 14.605], [3.312, 7.799, 14.618], [-5.938, 3.365, 14.636], [-5.086, 9.04, 14.665], [-3.127, 2.975, 14.659], [0.115, 5.42, 14.693], [-2.695, 5.808, 14.712], [-0.326, 2.582, 14.715], [-5.521, 6.2, 14.76], [1.903, 8.01, 15.721], [-0.897, 8.408, 15.727], [-3.319, 11.621, 15.739], [-3.68, 8.808, 15.742], [0.697, 9.595, 15.738], [-4.528, 3.192, 15.747], [-2.496, 7.236, 15.754], [-2.106, 10.002, 15.739], [0.311, 6.832, 15.748], [3.121, 6.422, 15.749], [1.524, 5.2, 15.762], [-0.509, 1.155, 15.759], [-2.914, 4.379, 15.766], [-0.098, 4.003, 15.776], [-5.728, 4.757, 15.775], [-5.307, 7.638, 15.782], [-1.732, 2.795, 15.771], [-1.289, 5.601, 15.777], [-4.097, 6.0, 15.797], [1.084, 2.393, 15.798], [-7.132, 4.987, 16.846], [-3.504, 10.218, 16.824], [-3.899, 7.422, 16.845], [-4.318, 4.585, 16.846], [-1.918, 1.379, 16.826], [1.715, 6.619, 16.824], [1.308, 3.807, 16.853], [-0.706, 9.809, 16.818], [-1.095, 7.018, 16.831], [-1.509, 4.198, 16.846], [-5.721, 4.795, 17.925], [-2.103, 10.014, 17.912], [-2.496, 7.208, 17.922], [-2.911, 4.398, 17.926], [-0.51, 1.187, 17.917], [3.118, 6.405, 17.911], [-5.309, 7.609, 17.925], [0.697, 9.616, 17.911], [0.31, 6.809, 17.912], [-0.101, 3.999, 17.925], [-1.302, 5.609, 17.921], [-1.708, 2.784, 17.919], [1.91, 8.009, 17.916], [1.514, 5.214, 17.921], [-4.109, 6.002, 17.922], [-4.516, 3.178, 17.918], [-0.9, 8.414, 17.915], [1.106, 2.386, 17.925], [-3.306, 11.61, 17.92], [-3.701, 8.821, 17.921], [3.316, 7.809, 18.998], [-5.107, 9.019, 19.001], [-5.512, 6.203, 19.003], [-5.914, 3.39, 19.002], [0.501, 8.215, 18.996], [0.102, 5.411, 18.999], [-0.302, 2.591, 19.001], [-2.3, 8.618, 19.003], [-2.709, 5.808, 19.003], [-3.112, 2.992, 19.0], [-3.304, 11.617, 20.079], [-3.704, 8.809, 20.086], [-4.111, 5.997, 20.089], [-4.512, 3.192, 20.089], [1.91, 8.014, 20.071], [1.512, 5.203, 20.073], [1.106, 2.386, 20.077], [-0.896, 8.42, 20.086], [-1.301, 5.614, 20.08], [-1.706, 2.797, 20.078], [-2.917, 4.399, 20.081], [0.697, 9.616, 20.08], [0.3, 6.813, 20.08], [-0.102, 4.001, 20.075], [-5.705, 4.793, 20.083], [-2.091, 10.014, 20.087], [-2.504, 7.21, 20.084], [-0.495, 1.184, 20.08], [3.128, 6.404, 20.08], [-5.302, 7.607, 20.082], [1.712, 6.614, 21.151], [1.311, 3.797, 21.149], [-7.106, 4.992, 21.161], [-3.49, 10.216, 21.17], [-1.109, 7.023, 21.172], [-1.516, 4.21, 21.155], [-1.913, 1.394, 21.155], [-3.899, 7.404, 21.175], [-4.312, 4.593, 21.178], [-0.695, 9.822, 21.183]]}, "structure_relaxed_in_r2scan": {"lattice_angstrom": [[4.013, 8.027, 0.0], [-8.027, 4.013, 0.0], [3.491, -0.909, 37.911]], "species": ["H", "H", "H", "H", "H", "H", "H", "H", "H", "H", "H", "H", "H", "H", "H", "H", "H", "H", "H", "H", "V", "V", "V", "V", "V", "V", "V", "V", "V", "V", "H", "H", "H", "H", "H", "H", "H", "H", "H", "H", "H", "H", "H", "H", "H", "H", "H", "H", "H", "V", "V", "V", "V", "V", "H", "V", "V", "V", "V", "V", "Ge", "Ge", "Ge", "Ge", "Ge", "V", "Ge", "Ge", "Ge", "Ge", "Ge", "Ge", "Ge", "Ge", "Ge", "Ge", "Ge", "Ge", "Ge", "Ge", "Ge", "Ge", "Ge", "Ge", "Ge", "Ge", "Ge", "Ge", "Ge", "Ge", "Ge", "Ge", "Ge", "Ge", "Ge", "Ge", "Ge", "Ge", "Ge", "Ge", "Ge", "Ge", "Ge", "Ge", "Ge", "Ge", "Ge", "Ge", "Ge", "Ge", "Ge", "Ge", "Ge", "Ge", "Ge", "Ge", "Ge", "Ge", "Ge", "Ge", "Ge", "Ge", "Ge", "Ge", "Ge", "Ge", "Ge", "Ge", "Ge", "Ge", "Ge", "Ge", "Ge", "Ge", "Ge", "Ge", "Ge", "Ge", "Ge", "Ge", "Ge", "Ge", "Ge", "V", "Ge", "Ge", "V", "V", "V", "V", "V", "V", "V", "V", "V", "V", "H", "H", "H", "H", "H", "H", "H", "H", "H", "H", "H", "H", "H", "H", "H", "H", "H", "H", "H", "H", "V", "V", "V", "V", "V", "V", "V", "V", "V", "V", "H", "H", "H", "H", "H", "H", "H", "H", "H", "H", "H", "H", "H", "H", "H", "H", "H", "H", "H", "H", "V", "V", "V", "V", "V", "V", "V", "V", "V", "V", "H", "H", "H", "H", "H", "H", "H", "H", "H", "H", "H", "H", "H", "H", "H", "H", "H", "H", "H", "H", "V", "V", "V", "V", "V", "V", "V", "V", "V", "V", "H", "H", "H", "H", "H", "H", "H", "H", "H", "H", "H", "H", "H", "H", "H", "H", "H", "H", "H", "H", "V", "V", "V", "V", "V", "V", "V", "V", "V", "V"], "cartesian_positions_angstrom": [[-3.591, 4.92, -15.698], [-3.99, 2.092, -15.694], [-0.374, 7.305, -15.674], [-3.176, 7.75, -15.673], [-1.976, 6.112, -15.684], [-2.38, 3.298, -15.674], [-0.779, 4.487, -15.672], [-1.591, 8.922, -15.664], [-4.827, 6.523, -15.669], [-5.24, 3.712, -15.659], [0.447, 2.883, -15.641], [0.856, 5.693, -15.65], [-2.789, 10.539, -15.637], [-4.399, 9.327, -15.63], [1.261, 8.505, -15.65], [-1.179, 1.661, -15.637], [-6.399, 5.302, -15.626], [2.432, 6.904, -15.616], [0.028, 0.083, -15.61], [2.034, 4.096, -15.625], [-3.826, 3.51, -14.658], [-3.404, 6.338, -14.65], [-0.163, 8.72, -14.628], [-0.565, 5.891, -14.618], [-2.984, 9.133, -14.572], [-0.971, 3.079, -14.602], [-6.196, 6.702, -14.542], [2.235, 5.494, -14.539], [-6.594, 3.902, -14.534], [2.638, 8.298, -14.528], [-3.656, 4.931, -13.615], [-4.018, 2.106, -13.595], [-1.991, 6.13, -13.59], [-2.395, 3.339, -13.597], [-0.345, 7.309, -13.547], [-1.564, 8.908, -13.501], [-3.166, 7.704, -13.496], [-0.797, 4.501, -13.514], [-4.778, 6.49, -13.476], [1.213, 8.514, -13.469], [0.817, 5.694, -13.458], [-2.815, 10.54, -13.455], [-4.381, 9.324, -13.421], [2.022, 4.093, -13.428], [-1.146, 1.694, -13.447], [0.41, 2.86, -13.441], [-6.406, 5.277, -13.407], [2.434, 6.895, -13.392], [0.026, 0.084, -13.376], [-2.268, 4.774, -12.514], [-1.368, 10.385, -12.485], [-4.949, 5.037, -12.395], [-1.712, 7.447, -12.443], [-2.612, 1.972, -12.491], [-3.89, 3.512, -12.305], [-4.57, 7.871, -12.389], [0.568, 4.284, -12.386], [0.961, 7.115, -12.359], [-4.159, 10.688, -12.261], [0.206, 1.505, -12.239], [-1.2, 3.285, -10.802], [-2.889, 8.918, -10.76], [-6.447, 3.846, -10.696], [2.519, 8.331, -10.715], [-6.154, 6.711, -10.682], [-3.82, 3.543, -10.549], [-0.158, 8.964, -10.717], [2.149, 5.474, -10.664], [-3.348, 6.134, -10.565], [-0.628, 5.975, -10.453], [1.998, 4.054, -8.585], [-1.938, 3.126, -8.423], [-2.079, 8.901, -8.407], [-6.068, 3.371, -8.314], [2.086, 8.659, -8.323], [-3.965, 3.951, -7.183], [-0.012, 4.0, -7.15], [-0.038, 8.073, -7.195], [-4.025, 8.07, -7.139], [-8.018, 4.028, -6.972], [0.004, 10.013, -5.662], [-3.99, 6.02, -5.752], [-4.058, 10.012, -5.629], [0.049, 2.052, -5.635], [-0.026, 6.039, -5.739], [2.007, 6.02, -4.257], [-2.007, 2.007, -4.257], [-2.007, 6.02, -4.257], [-2.007, 10.033, -4.257], [-6.02, 6.02, -4.257], [2.007, 8.027, -2.838], [-2.007, 4.013, -2.838], [-2.007, 8.027, -2.838], [-6.02, 4.013, -2.838], [-6.02, 8.027, -2.838], [-4.013, 8.027, -1.419], [0.0, 0.0, -1.419], [0.0, 4.013, -1.419], [0.0, 8.027, -1.419], [-4.013, 4.013, -1.419], [-4.013, 10.033, 0.0], [0.0, 2.007, 0.0], [0.0, 6.02, 0.0], [0.0, 10.033, 0.0], [-4.013, 6.02, 0.0], [-2.007, 6.02, 1.419], [-2.007, 10.033, 1.419], [-6.02, 6.02, 1.419], [2.007, 6.02, 1.419], [-2.007, 2.007, 1.419], [-2.007, 8.027, 2.838], [-6.02, 4.013, 2.838], [-6.02, 8.027, 2.838], [2.007, 8.027, 2.838], [-2.007, 4.013, 2.838], [0.0, 4.013, 4.257], [0.0, 8.027, 4.257], [-4.013, 4.013, 4.257], [-4.013, 8.027, 4.257], [0.0, 0.0, 4.257], [-0.009, 6.006, 5.732], [0.009, 9.988, 5.634], [-4.011, 6.024, 5.652], [-4.027, 10.083, 5.636], [-0.014, 2.018, 5.754], [-2.008, 10.038, 7.013], [-2.066, 5.994, 7.168], [-2.075, 2.013, 7.164], [2.048, 6.039, 7.141], [-5.956, 6.06, 7.199], [-2.625, 8.088, 8.358], [-5.425, 3.962, 8.381], [-2.892, 3.98, 8.511], [-5.144, 8.121, 8.455], [-0.091, 3.943, 8.669], [1.965, 8.03, 8.62], [0.524, 8.16, 10.697], [-2.919, 5.808, 10.779], [3.319, 7.856, 10.726], [0.051, 5.384, 10.771], [-0.124, 2.603, 10.812], [-2.3, 8.496, 10.764], [-5.837, 3.597, 10.782], [-5.49, 6.237, 11.064], [-3.02, 3.045, 10.852], [-5.218, 8.829, 10.862], [-3.489, 10.225, 12.307], [-0.733, 9.785, 12.362], [-1.085, 6.929, 12.454], [1.759, 6.597, 12.444], [-1.914, 1.417, 12.45], [-7.109, 5.01, 12.501], [-1.476, 4.226, 12.558], [-3.925, 7.406, 12.557], [-4.291, 4.584, 12.577], [1.277, 3.798, 12.606], [-0.888, 8.387, 13.497], [-2.118, 10.009, 13.482], [-3.299, 11.576, 13.516], [1.915, 8.019, 13.523], [3.168, 6.411, 13.514], [0.67, 9.603, 13.51], [-3.694, 8.881, 13.529], [0.34, 6.795, 13.538], [-4.535, 3.117, 13.543], [-2.466, 7.178, 13.571], [-0.523, 1.21, 13.56], [1.538, 5.246, 13.599], [-1.709, 2.785, 13.593], [-2.88, 4.403, 13.636], [-1.285, 5.616, 13.636], [-5.726, 4.78, 13.605], [-0.121, 3.991, 13.665], [-5.313, 7.621, 13.644], [-4.095, 5.999, 13.642], [1.081, 2.369, 13.642], [-2.285, 8.609, 14.626], [0.511, 8.204, 14.631], [3.317, 7.817, 14.636], [-5.924, 3.36, 14.652], [-5.083, 9.038, 14.681], [-3.131, 2.976, 14.672], [0.134, 5.411, 14.706], [-2.692, 5.81, 14.724], [-0.323, 2.577, 14.724], [-5.52, 6.191, 14.701], [1.912, 8.012, 15.721], [-0.891, 8.405, 15.718], [-3.311, 11.616, 15.723], [-3.678, 8.811, 15.728], [0.697, 9.594, 15.73], [-4.526, 3.185, 15.739], [-2.487, 7.235, 15.747], [-2.102, 9.995, 15.724], [0.32, 6.828, 15.743], [3.128, 6.429, 15.733], [1.536, 5.2, 15.757], [-0.509, 1.159, 15.753], [-2.908, 4.379, 15.753], [-0.096, 4.0, 15.765], [-5.722, 4.766, 15.739], [-5.308, 7.622, 15.744], [-1.732, 2.796, 15.758], [-1.282, 5.6, 15.765], [-4.111, 6.001, 15.761], [1.101, 2.387, 15.762], [-7.122, 4.99, 16.815], [-3.5, 10.214, 16.811], [-3.903, 7.412, 16.812], [-4.314, 4.591, 16.814], [-1.912, 1.384, 16.82], [1.721, 6.612, 16.819], [1.314, 3.793, 16.824], [-0.702, 9.807, 16.815], [-1.087, 7.012, 16.824], [-1.504, 4.196, 16.831], [-5.717, 4.795, 17.907], [-2.102, 10.011, 17.906], [-2.499, 7.207, 17.909], [-2.912, 4.396, 17.914], [-0.501, 1.186, 17.906], [3.124, 6.404, 17.904], [-5.306, 7.602, 17.908], [0.7, 9.617, 17.909], [0.315, 6.807, 17.91], [-0.094, 3.995, 17.914], [-1.298, 5.607, 17.913], [-1.708, 2.786, 17.913], [1.913, 8.011, 17.91], [1.514, 5.206, 17.907], [-4.108, 6.002, 17.904], [-4.512, 3.184, 17.906], [-0.898, 8.412, 17.912], [1.108, 2.383, 17.909], [-3.306, 11.614, 17.905], [-3.7, 8.814, 17.906], [3.32, 7.808, 18.995], [-5.107, 9.012, 18.992], [-5.509, 6.198, 19.002], [-5.914, 3.388, 18.999], [0.505, 8.214, 18.999], [0.106, 5.403, 18.998], [-0.299, 2.588, 19.003], [-2.301, 8.611, 19.004], [-2.706, 5.803, 19.004], [-3.11, 2.991, 19.004], [-3.305, 11.613, 20.092], [-3.707, 8.804, 20.094], [-4.108, 5.99, 20.1], [-4.516, 3.189, 20.1], [1.913, 8.016, 20.083], [1.515, 5.204, 20.081], [1.109, 2.382, 20.089], [-0.896, 8.421, 20.096], [-1.298, 5.61, 20.093], [-1.705, 2.794, 20.093], [-2.916, 4.4, 20.093], [0.692, 9.618, 20.097], [0.3, 6.812, 20.088], [-0.103, 3.999, 20.088], [-5.704, 4.788, 20.094], [-2.097, 10.013, 20.097], [-2.501, 7.206, 20.092], [-0.498, 1.183, 20.095], [3.125, 6.4, 20.088], [-5.299, 7.605, 20.088], [1.712, 6.613, 21.167], [1.315, 3.793, 21.162], [-7.108, 4.986, 21.18], [-3.497, 10.208, 21.186], [-1.101, 7.021, 21.183], [-1.514, 4.205, 21.176], [-1.916, 1.391, 21.178], [-3.896, 7.394, 21.186], [-4.311, 4.586, 21.196], [-0.707, 9.819, 21.199]]}}, {"contact_face": "(110)", "contact_strains_percent": [1.7, -4.2], "area_angstrom2": 96.6, "formula": "H124Ge96V67", "electron_barrier_eV": 0.49, "hole_barrier_eV": 0.16, "interface_energy_J_per_m2": 1.39, "k_mesh": [4, 2, 1], "largest_force_eV_per_angstrom": 0.117, "relaxation_settled": true, "thickest_mixed_layer_angstrom": 0.0, "contact_atoms": 191, "contact_atoms_over_3.6_angstrom_from_the_semiconductors": 122, "structure_from_the_learned_potential": {"lattice_angstrom": [[8.027, 0.0, 0.0], [0.0, 12.04, 0.0], [-0.415, -2.108, 35.387]], "species": ["V", "H", "H", "H", "H", "H", "H", "V", "H", "H", "H", "V", "V", "H", "H", "H", "H", "V", "H", "H", "V", "V", "H", "V", "H", "H", "H", "H", "V", "H", "H", "H", "V", "V", "V", "V", "H", "V", "H", "H", "H", "H", "H", "V", "H", "H", "V", "H", "H", "V", "V", "H", "V", "H", "H", "V", "V", "H", "H", "Ge", "Ge", "Ge", "Ge", "Ge", "Ge", "Ge", "Ge", "Ge", "Ge", "Ge", "Ge", "Ge", "Ge", "Ge", "Ge", "Ge", "Ge", "Ge", "Ge", "Ge", "Ge", "Ge", "Ge", "Ge", "Ge", "Ge", "Ge", "Ge", "Ge", "Ge", "Ge", "Ge", "Ge", "Ge", "Ge", "Ge", "Ge", "Ge", "Ge", "Ge", "Ge", "Ge", "Ge", "Ge", "Ge", "Ge", "Ge", "Ge", "Ge", "Ge", "Ge", "Ge", "Ge", "Ge", "Ge", "Ge", "Ge", "Ge", "Ge", "Ge", "Ge", "Ge", "Ge", "Ge", "Ge", "Ge", "Ge", "Ge", "Ge", "Ge", "Ge", "Ge", "Ge", "Ge", "Ge", "Ge", "Ge", "Ge", "Ge", "Ge", "Ge", "Ge", "Ge", "Ge", "Ge", "Ge", "Ge", "Ge", "Ge", "Ge", "Ge", "Ge", "Ge", "Ge", "Ge", "H", "H", "V", "H", "V", "V", "H", "V", "V", "H", "V", "H", "V", "H", "H", "H", "H", "H", "V", "V", "V", "V", "H", "V", "V", "H", "H", "H", "H", "V", "H", "H", "H", "H", "H", "H", "V", "H", "V", "H", "H", "V", "H", "H", "V", "H", "H", "H", "H", "H", "V", "H", "V", "H", "H", "H", "H", "H", "V", "V", "H", "H", "H", "H", "H", "H", "H", "H", "V", "V", "V", "V", "V", "V", "V", "V", "H", "H", "H", "H", "H", "H", "H", "H", "H", "H", "H", "H", "H", "H", "H", "H", "V", "V", "V", "V", "V", "V", "V", "V", "H", "H", "H", "H", "H", "H", "H", "H", "H", "H", "H", "H", "H", "H", "H", "H", "V", "V", "V", "V", "V", "V", "V", "V", "H", "H", "H", "H", "H", "H", "H", "H"], "cartesian_positions_angstrom": [[6.311, 3.999, -15.484], [3.256, 5.515, -15.457], [3.262, 8.508, -15.456], [5.327, 2.5, -15.454], [5.316, 5.528, -15.46], [5.328, 11.535, -15.418], [5.33, 8.524, -15.441], [2.271, 10.009, -15.435], [3.277, 11.496, -15.412], [7.303, 5.513, -15.439], [7.309, 2.495, -15.437], [6.325, 0.994, -15.425], [2.266, 7.014, -15.411], [1.306, 2.469, -15.404], [1.289, 5.483, -15.414], [3.294, 2.475, -15.39], [7.309, 11.534, -15.366], [6.335, 7.026, -15.386], [1.287, 11.508, -15.362], [1.271, 8.504, -15.361], [2.28, 3.981, -15.357], [6.315, 10.031, -15.337], [7.335, 8.52, -15.326], [2.301, 0.962, -15.309], [7.397, 3.962, -14.087], [5.28, 0.983, -14.007], [5.237, 7.06, -13.993], [3.313, 10.033, -13.989], [4.285, 8.567, -13.986], [3.305, 7.043, -13.978], [5.321, 4.088, -14.002], [1.296, 9.992, -13.957], [0.259, 2.424, -13.937], [4.26, 5.524, -13.927], [4.31, 11.529, -13.894], [4.368, 2.518, -13.907], [7.31, 0.932, -13.911], [0.247, 5.528, -13.883], [3.296, 3.984, -13.874], [1.287, 3.966, -13.869], [7.278, 9.969, -13.851], [3.301, 1.023, -13.834], [5.331, 10.009, -13.832], [0.283, 11.478, -13.798], [1.362, 6.943, -13.809], [1.311, 0.959, -13.788], [0.332, 8.486, -13.747], [7.208, 7.037, -13.739], [5.64, 2.787, -12.77], [6.527, 4.316, -12.662], [6.219, 1.231, -12.541], [1.448, 11.414, -12.502], [2.328, 9.831, -12.476], [5.245, 11.764, -12.439], [3.379, 11.305, -12.419], [5.897, 6.642, -12.416], [2.571, 6.791, -12.389], [1.441, 8.226, -12.319], [7.38, 11.576, -12.277], [7.831, 9.802, -11.595], [4.282, 8.564, -11.509], [4.073, 4.878, -11.502], [0.049, 2.65, -11.406], [0.238, 5.743, -11.388], [3.85, 2.357, -11.384], [1.98, 10.034, -10.063], [5.879, 9.838, -10.039], [5.984, 1.97, -10.022], [6.093, 6.018, -9.979], [2.225, 6.108, -9.936], [1.915, 2.099, -9.921], [5.934, 11.944, -8.641], [1.909, 12.043, -8.614], [6.091, 3.994, -8.549], [2.017, 8.111, -8.504], [2.077, 4.09, -8.493], [6.104, 7.993, -8.446], [3.945, 12.047, -7.172], [7.941, 12.019, -7.162], [4.041, 8.047, -7.099], [4.086, 4.025, -7.098], [0.049, 4.022, -7.105], [0.055, 8.025, -7.04], [4.015, 2.002, -5.697], [4.02, 6.034, -5.679], [4.009, 10.06, -5.692], [-0.003, 1.991, -5.704], [0.005, 6.007, -5.659], [0.0, 10.053, -5.673], [6.02, 10.033, -4.257], [6.02, 2.007, -4.257], [6.02, 6.02, -4.257], [2.007, 10.033, -4.257], [2.007, 2.007, -4.257], [2.007, 6.02, -4.257], [6.02, 12.04, -2.838], [6.02, 4.013, -2.838], [6.02, 8.027, -2.838], [2.007, 12.04, -2.838], [2.007, 4.013, -2.838], [2.007, 8.027, -2.838], [0.0, 8.027, -1.419], [0.0, 0.0, -1.419], [0.0, 4.013, -1.419], [4.013, 8.027, -1.419], [4.013, 0.0, -1.419], [4.013, 4.013, -1.419], [0.0, 10.033, 0.0], [0.0, 2.007, 0.0], [0.0, 6.02, 0.0], [4.013, 10.033, 0.0], [4.013, 2.007, 0.0], [4.013, 6.02, 0.0], [2.007, 6.02, 1.419], [2.007, 10.033, 1.419], [2.007, 2.007, 1.419], [6.02, 6.02, 1.419], [6.02, 10.033, 1.419], [6.02, 2.007, 1.419], [2.007, 8.027, 2.838], [2.007, 12.04, 2.838], [2.007, 4.013, 2.838], [6.02, 8.027, 2.838], [6.02, 12.04, 2.838], [6.02, 4.013, 2.838], [4.013, 4.013, 4.257], [4.013, 8.027, 4.257], [4.013, 0.0, 4.257], [8.027, 4.013, 4.257], [8.027, 8.027, 4.257], [8.027, 0.0, 4.257], [4.065, 6.022, 5.668], [3.988, 10.016, 5.722], [3.986, 2.006, 5.696], [8.114, 6.029, 5.709], [8.004, 10.033, 5.642], [7.951, 2.01, 5.687], [1.937, 2.045, 7.077], [6.073, 6.014, 7.078], [6.052, 9.917, 7.096], [5.964, 1.987, 7.164], [1.915, 9.984, 7.118], [2.124, 6.133, 7.16], [1.876, 0.016, 8.508], [1.966, 4.056, 8.539], [5.938, 11.918, 8.554], [5.984, 4.044, 8.602], [6.152, 7.924, 8.627], [2.098, 8.105, 8.734], [4.098, 9.295, 9.879], [3.835, 0.617, 9.979], [3.888, 3.3, 9.994], [-0.022, 3.276, 10.001], [7.928, 0.568, 10.001], [0.21, 7.159, 10.165], [6.783, 9.572, 10.919], [0.864, 9.75, 10.947], [5.768, 11.121, 10.993], [2.871, 6.146, 11.017], [5.893, 1.973, 11.147], [5.921, 7.985, 11.084], [5.112, 6.269, 11.086], [1.932, 4.632, 11.14], [5.934, 4.499, 11.154], [2.739, 9.587, 11.153], [1.846, 11.25, 11.205], [5.859, 0.454, 12.06], [7.874, 9.407, 12.362], [2.872, 1.861, 12.438], [6.863, 10.902, 12.453], [0.918, 7.91, 12.435], [2.86, 7.872, 12.432], [0.862, 1.912, 12.45], [3.909, 6.371, 12.455], [7.915, 3.474, 12.487], [3.897, 0.334, 12.483], [3.864, 9.373, 12.478], [4.86, 10.844, 12.504], [3.861, 3.396, 12.5], [7.874, 0.382, 12.499], [4.837, 1.918, 12.553], [0.883, 4.966, 12.5], [6.942, 1.965, 12.56], [6.906, 4.962, 12.524], [7.907, 6.449, 12.529], [4.889, 4.862, 12.532], [4.874, 7.896, 12.54], [0.808, 10.928, 12.562], [2.915, 4.888, 12.562], [2.899, 10.911, 12.563], [6.89, 7.901, 12.568], [1.87, 1.886, 13.943], [0.856, 9.41, 13.939], [1.874, 7.905, 13.943], [6.896, 9.39, 13.97], [2.881, 6.403, 13.967], [5.896, 10.883, 13.983], [2.862, 9.416, 13.991], [0.869, 0.384, 14.005], [1.86, 10.919, 14.009], [2.873, 0.37, 14.007], [4.891, 6.406, 13.995], [4.89, 9.388, 14.007], [6.885, 3.42, 14.019], [0.885, 3.416, 14.012], [5.884, 4.917, 14.017], [0.882, 6.408, 14.012], [1.878, 4.918, 14.016], [2.862, 3.404, 14.02], [4.888, 3.411, 14.023], [6.886, 6.407, 14.023], [4.896, 0.368, 14.024], [6.874, 0.373, 14.026], [5.888, 1.904, 14.052], [5.886, 7.899, 14.035], [2.869, 1.885, 15.479], [6.912, 1.889, 15.51], [2.885, 4.902, 15.497], [6.901, 4.905, 15.509], [2.875, 7.912, 15.479], [6.9, 7.911, 15.518], [2.876, 10.914, 15.498], [6.9, 10.914, 15.491], [7.903, 3.394, 15.497], [3.875, 3.39, 15.501], [7.897, 6.412, 15.511], [3.876, 6.413, 15.471], [7.901, 9.41, 15.467], [3.876, 9.412, 15.492], [7.9, 0.386, 15.494], [3.871, 0.382, 15.493], [0.867, 10.915, 15.502], [4.879, 10.914, 15.492], [0.878, 1.89, 15.482], [4.864, 1.884, 15.513], [0.864, 4.907, 15.502], [4.874, 4.902, 15.506], [0.873, 7.912, 15.481], [4.877, 7.909, 15.52], [0.885, 3.395, 16.986], [4.896, 3.397, 16.985], [0.868, 6.409, 17.005], [4.892, 6.411, 16.981], [0.862, 9.412, 16.994], [4.888, 9.414, 16.994], [0.886, 0.376, 16.986], [4.888, 0.378, 16.987], [5.889, 4.904, 16.998], [1.872, 4.908, 16.993], [5.894, 7.917, 17.021], [1.871, 7.914, 16.975], [5.891, 10.914, 16.981], [1.874, 10.906, 17.015], [5.889, 1.887, 16.985], [1.876, 1.887, 16.986], [6.891, 0.378, 16.987], [2.865, 0.375, 16.992], [6.889, 3.396, 16.99], [2.861, 3.397, 16.984], [6.894, 6.409, 17.01], [2.87, 6.411, 16.976], [6.906, 9.416, 16.998], [2.876, 9.409, 16.995], [6.903, 4.896, 18.488], [2.876, 4.907, 18.48], [6.894, 7.916, 18.516], [2.884, 7.91, 18.467], [6.913, 10.921, 18.469], [2.873, 10.91, 18.516], [6.923, 1.881, 18.446], [2.872, 1.889, 18.49], [3.88, 6.408, 18.462], [7.888, 6.406, 18.526], [3.882, 9.411, 18.502], [7.901, 9.418, 18.523], [3.868, 0.379, 18.484], [7.915, 0.381, 18.476], [3.873, 3.401, 18.465], [7.909, 3.391, 18.476], [4.856, 1.89, 18.449], [0.883, 1.885, 18.494], [4.89, 4.904, 18.496], [0.861, 4.902, 18.48], [4.882, 7.913, 18.503], [0.856, 7.908, 18.472], [4.879, 10.919, 18.478], [0.886, 10.909, 18.518]]}, "structure_relaxed_in_r2scan": {"lattice_angstrom": [[8.027, 0.0, 0.0], [0.0, 12.04, 0.0], [-0.324, -1.981, 35.418]], "species": ["V", "H", "H", "H", "H", "H", "H", "V", "H", "H", "H", "V", "V", "H", "H", "H", "H", "V", "H", "H", "V", "V", "H", "V", "H", "H", "H", "H", "V", "H", "H", "H", "V", "V", "V", "V", "H", "V", "H", "H", "H", "H", "H", "V", "H", "H", "V", "H", "H", "V", "V", "H", "V", "H", "H", "V", "V", "H", "H", "Ge", "Ge", "Ge", "Ge", "Ge", "Ge", "Ge", "Ge", "Ge", "Ge", "Ge", "Ge", "Ge", "Ge", "Ge", "Ge", "Ge", "Ge", "Ge", "Ge", "Ge", "Ge", "Ge", "Ge", "Ge", "Ge", "Ge", "Ge", "Ge", "Ge", "Ge", "Ge", "Ge", "Ge", "Ge", "Ge", "Ge", "Ge", "Ge", "Ge", "Ge", "Ge", "Ge", "Ge", "Ge", "Ge", "Ge", "Ge", "Ge", "Ge", "Ge", "Ge", "Ge", "Ge", "Ge", "Ge", "Ge", "Ge", "Ge", "Ge", "Ge", "Ge", "Ge", "Ge", "Ge", "Ge", "Ge", "Ge", "Ge", "Ge", "Ge", "Ge", "Ge", "Ge", "Ge", "Ge", "Ge", "Ge", "Ge", "Ge", "Ge", "Ge", "Ge", "Ge", "Ge", "Ge", "Ge", "Ge", "Ge", "Ge", "Ge", "Ge", "Ge", "Ge", "Ge", "Ge", "H", "H", "V", "H", "V", "V", "H", "V", "V", "H", "V", "H", "V", "H", "H", "H", "H", "H", "V", "V", "V", "V", "H", "V", "V", "H", "H", "H", "H", "V", "H", "H", "H", "H", "H", "H", "V", "H", "V", "H", "H", "V", "H", "H", "V", "H", "H", "H", "H", "H", "V", "H", "V", "H", "H", "H", "H", "H", "V", "V", "H", "H", "H", "H", "H", "H", "H", "H", "V", "V", "V", "V", "V", "V", "V", "V", "H", "H", "H", "H", "H", "H", "H", "H", "H", "H", "H", "H", "H", "H", "H", "H", "V", "V", "V", "V", "V", "V", "V", "V", "H", "H", "H", "H", "H", "H", "H", "H", "H", "H", "H", "H", "H", "H", "H", "H", "V", "V", "V", "V", "V", "V", "V", "V", "H", "H", "H", "H", "H", "H", "H", "H"], "cartesian_positions_angstrom": [[6.234, 3.973, -15.509], [3.21, 5.468, -15.474], [3.202, 8.469, -15.477], [5.258, 2.462, -15.484], [5.249, 5.504, -15.488], [5.25, 11.497, -15.426], [5.277, 8.495, -15.492], [2.202, 9.966, -15.438], [3.216, 11.472, -15.403], [7.247, 5.49, -15.458], [7.245, 2.461, -15.459], [6.251, 0.961, -15.447], [2.21, 6.972, -15.438], [1.246, 2.437, -15.44], [1.229, 5.449, -15.442], [3.219, 2.436, -15.431], [7.254, 11.488, -15.372], [6.277, 6.996, -15.424], [1.209, 11.473, -15.356], [1.217, 8.462, -15.401], [2.232, 3.949, -15.406], [6.247, 10.004, -15.429], [7.263, 8.499, -15.381], [2.225, 0.926, -15.357], [7.373, 3.938, -14.136], [5.232, 0.964, -13.979], [5.218, 7.016, -13.986], [3.255, 9.975, -13.985], [4.26, 8.521, -14.045], [3.262, 7.021, -13.992], [5.238, 4.028, -14.024], [1.226, 9.935, -13.955], [0.224, 2.395, -13.971], [4.23, 5.502, -13.978], [4.265, 11.489, -13.898], [4.274, 2.47, -13.967], [7.273, 0.918, -13.952], [0.205, 5.504, -13.94], [3.229, 3.967, -13.87], [1.272, 3.949, -13.858], [7.176, 9.94, -13.898], [3.224, 0.971, -13.83], [5.305, 9.984, -13.866], [0.195, 11.431, -13.779], [1.3, 6.934, -13.834], [1.264, 0.9, -13.782], [0.238, 8.464, -13.85], [7.191, 6.989, -13.786], [5.53, 2.704, -12.768], [6.456, 4.172, -12.727], [6.253, 1.184, -12.542], [1.419, 11.378, -12.491], [2.263, 9.819, -12.502], [5.196, 11.785, -12.425], [3.321, 11.246, -12.407], [5.942, 6.649, -12.41], [2.485, 6.808, -12.429], [1.431, 8.24, -12.392], [7.306, 11.7, -12.285], [7.765, 9.565, -11.635], [4.289, 8.579, -11.561], [4.116, 4.984, -11.518], [0.089, 2.613, -11.438], [0.19, 5.481, -11.427], [3.925, 2.457, -11.412], [2.011, 10.002, -10.088], [5.896, 9.834, -10.03], [6.036, 1.955, -10.021], [6.113, 6.06, -9.962], [2.148, 6.076, -9.962], [1.971, 2.09, -9.933], [5.949, 11.941, -8.619], [1.91, 12.012, -8.622], [6.085, 3.998, -8.574], [2.002, 8.092, -8.506], [2.06, 4.071, -8.491], [6.077, 7.995, -8.418], [3.945, 12.034, -7.17], [7.959, 12.021, -7.15], [4.018, 8.042, -7.081], [4.08, 4.023, -7.109], [0.029, 4.027, -7.1], [0.042, 8.033, -7.029], [4.013, 1.998, -5.706], [4.02, 6.025, -5.678], [4.004, 10.056, -5.687], [-0.002, 1.997, -5.702], [0.005, 6.014, -5.658], [0.001, 10.057, -5.665], [6.02, 10.033, -4.257], [6.02, 2.007, -4.257], [6.02, 6.02, -4.257], [2.007, 10.033, -4.257], [2.007, 2.007, -4.257], [2.007, 6.02, -4.257], [6.02, 12.04, -2.838], [6.02, 4.013, -2.838], [6.02, 8.027, -2.838], [2.007, 12.04, -2.838], [2.007, 4.013, -2.838], [2.007, 8.027, -2.838], [0.0, 8.027, -1.419], [0.0, 0.0, -1.419], [0.0, 4.013, -1.419], [4.013, 8.027, -1.419], [4.013, 0.0, -1.419], [4.013, 4.013, -1.419], [0.0, 10.033, 0.0], [0.0, 2.007, 0.0], [0.0, 6.02, 0.0], [4.013, 10.033, 0.0], [4.013, 2.007, 0.0], [4.013, 6.02, 0.0], [2.007, 6.02, 1.419], [2.007, 10.033, 1.419], [2.007, 2.007, 1.419], [6.02, 6.02, 1.419], [6.02, 10.033, 1.419], [6.02, 2.007, 1.419], [2.007, 8.027, 2.838], [2.007, 12.04, 2.838], [2.007, 4.013, 2.838], [6.02, 8.027, 2.838], [6.02, 12.04, 2.838], [6.02, 4.013, 2.838], [4.013, 4.013, 4.257], [4.013, 8.027, 4.257], [4.013, 0.0, 4.257], [8.027, 4.013, 4.257], [8.027, 8.027, 4.257], [8.027, 0.0, 4.257], [4.055, 6.024, 5.63], [3.99, 10.009, 5.708], [3.985, 2.003, 5.701], [8.07, 6.026, 5.672], [8.016, 10.027, 5.669], [7.987, 2.003, 5.706], [1.968, 2.006, 7.145], [6.036, 6.026, 7.059], [6.028, 9.927, 7.11], [5.972, 1.979, 7.16], [1.956, 9.981, 7.148], [2.089, 6.048, 7.058], [1.94, -0.021, 8.607], [1.978, 4.066, 8.546], [5.935, 11.932, 8.563], [5.959, 4.054, 8.567], [6.091, 7.928, 8.611], [1.85, 7.958, 8.606], [3.779, 8.249, 10.145], [3.933, 0.742, 10.051], [3.95, 3.404, 10.07], [-0.074, 3.188, 10.042], [7.913, 0.661, 10.035], [0.186, 6.7, 10.129], [6.767, 9.534, 10.983], [0.914, 9.926, 10.955], [5.91, 11.344, 11.064], [2.834, 6.238, 10.863], [5.91, 2.023, 11.252], [6.008, 7.772, 11.064], [5.14, 6.233, 10.816], [1.707, 4.779, 11.009], [6.115, 4.719, 11.058], [2.894, 9.863, 10.926], [1.899, 11.419, 11.182], [5.924, 0.554, 12.244], [7.96, 9.539, 12.434], [2.911, 1.982, 12.448], [6.939, 10.987, 12.491], [0.996, 8.037, 12.427], [2.835, 7.985, 12.423], [0.921, 1.995, 12.432], [3.928, 6.506, 12.279], [7.961, 3.56, 12.538], [3.956, 0.439, 12.534], [3.829, 9.483, 12.4], [4.889, 10.911, 12.455], [3.932, 3.529, 12.56], [7.886, 0.485, 12.542], [4.85, 2.038, 12.624], [0.905, 5.081, 12.539], [6.998, 2.075, 12.607], [6.977, 5.076, 12.56], [7.981, 6.591, 12.598], [4.957, 4.979, 12.436], [4.938, 8.019, 12.489], [0.879, 11.064, 12.578], [2.881, 4.973, 12.412], [2.912, 11.027, 12.571], [6.964, 8.029, 12.531], [1.912, 1.976, 13.976], [0.897, 9.509, 13.98], [1.922, 8.024, 13.991], [6.929, 9.492, 13.965], [2.949, 6.525, 13.889], [5.914, 10.96, 14.002], [2.91, 9.518, 13.968], [0.893, 0.481, 14.038], [1.893, 11.01, 14.049], [2.913, 0.468, 14.031], [4.891, 6.509, 13.909], [4.872, 9.49, 13.942], [6.927, 3.529, 14.051], [0.934, 3.507, 14.046], [5.91, 5.029, 14.004], [0.952, 6.517, 14.061], [1.944, 5.012, 13.993], [2.903, 3.487, 14.021], [4.934, 3.514, 14.045], [6.915, 6.517, 14.034], [4.931, 0.454, 14.068], [6.907, 0.454, 14.072], [5.926, 2.004, 14.082], [5.905, 8.002, 13.99], [2.905, 1.98, 15.499], [6.95, 1.991, 15.538], [2.917, 5.003, 15.492], [6.925, 5.001, 15.506], [2.909, 7.997, 15.495], [6.918, 8.003, 15.492], [2.908, 11.001, 15.525], [6.921, 11.006, 15.501], [7.934, 3.5, 15.538], [3.907, 3.494, 15.523], [7.923, 6.503, 15.532], [3.913, 6.503, 15.454], [7.917, 9.502, 15.494], [3.901, 9.499, 15.498], [7.93, 0.475, 15.538], [3.904, 0.47, 15.534], [0.888, 11.002, 15.53], [4.903, 10.995, 15.501], [0.906, 1.985, 15.499], [4.889, 1.982, 15.53], [0.913, 5.003, 15.489], [4.907, 5.002, 15.496], [0.899, 8.01, 15.499], [4.907, 8.002, 15.485], [0.924, 3.487, 16.999], [4.93, 3.491, 16.988], [0.907, 6.5, 17.009], [4.912, 6.504, 16.968], [0.889, 9.497, 17.008], [4.907, 9.503, 16.998], [0.921, 0.468, 17.005], [4.921, 0.468, 17.002], [5.917, 5.0, 16.993], [1.904, 4.999, 16.986], [5.915, 8.007, 16.991], [1.899, 8.002, 16.999], [5.915, 11.002, 16.996], [1.9, 10.996, 17.019], [5.918, 1.977, 17.0], [1.905, 1.979, 16.994], [6.906, 0.466, 17.002], [2.882, 0.466, 17.001], [6.906, 3.492, 16.998], [2.886, 3.486, 16.986], [6.909, 6.505, 17.01], [2.903, 6.503, 16.962], [6.922, 9.502, 17.005], [2.901, 9.497, 17.001], [6.933, 4.998, 18.484], [2.901, 5.0, 18.48], [6.921, 8.001, 18.491], [2.9, 7.999, 18.489], [6.93, 11.006, 18.484], [2.896, 11.004, 18.528], [6.947, 1.975, 18.46], [2.904, 1.98, 18.489], [3.899, 6.504, 18.455], [7.928, 6.501, 18.5], [3.899, 9.506, 18.501], [7.92, 9.502, 18.518], [3.898, 0.467, 18.466], [7.928, 0.463, 18.465], [3.905, 3.495, 18.452], [7.931, 3.488, 18.462], [4.879, 1.981, 18.454], [0.903, 1.974, 18.495], [4.92, 5.002, 18.488], [0.896, 4.995, 18.481], [4.903, 8.008, 18.482], [0.887, 8.001, 18.492], [4.902, 11.01, 18.485], [0.903, 10.994, 18.531]]}}], "notes_on_the_results": {"notes": ["at hole barriers under 0.02 eV the Fermi level is inside r²SCAN's own valence band, whose holes may hold the barrier up", "the search could add or remove atoms at the chemical potentials given, as if from a reservoir, and the interface energy includes what that gained; had the two crystals been their only source, with pure elements left over, the same cells would give 1.54 J/m², or less if those elements reacted in turn"]}, "run_times": ["structure search with the learned potential PET-MAD, 7 runs (147 to 307 atoms): 611 to 2,185 s each on 16 vCPUs (AMD EPYC, Intel Xeon).", "r²SCAN relaxation in our DFT code, 3 runs (147 to 276 atoms): 307 to 685 s each on 16 vCPUs (Intel Xeon).", "r²SCAN single point in our DFT code (251 atoms): 521 s on 60 vCPUs (AMD EPYC).", "r²SCAN single point in our DFT code (147 atoms): 324 s on 16 vCPUs (AMD EPYC).", "r²SCAN single point in our DFT code, 2 runs (276 to 287 atoms): 228 to 322 s each on 60 vCPUs (AMD EPYC).", "r²SCAN relaxation in our DFT code (287 atoms): 733 s on 60 vCPUs (AMD EPYC)."]}